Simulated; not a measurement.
{"formula": "NaCa3IrO6", "space_group": "R-3c", "property": "Bader charges", "method": {"name": "r²SCAN, with Bader's analysis of the density", "program": "our DFT code", "known_error": "In our tests on over 100 crystals, our DFT code's and VASP's mean charges of an element differed by 0.01 e in the median, and by about 0.3 e at most, in perchlorates, where our DFT code's match a calculation with all the electrons."}, "notes": ["Sites are numbered by element in the order of the structure's list, and are given only where an element's atoms differ by 0.05 e or more.", "A range is over the atoms of one site, which the magnetic order or its distortion makes unlike.", "A Bader charge is not an oxidation state: in a salt it's usually smaller, and in an alloy it also counts how the atoms share the space.", "Our own script averages the atoms' charges, and gives any maximum of the density on a bond between two like atoms of a non-metal or metalloid to those atoms.", "The values leave out spin–orbit coupling.", "The remaining notes are on the crystal's structure and ground state.", "The magnetic orders were compared without spin–orbit coupling, which is strong on Ir, and can change which is lowest.", "r²SCAN can choose the wrong magnetic order, or give one to a crystal that really has none."], "caution": "The crystal's structure or ground state is in some doubt; see the notes after the results.", "values": {"mean_charges_e": {"Na": 0.85, "Ca": 1.59, "Ir": 1.91, "O": -1.25}, "charges_of_unlike_sites_e": {"O": {"from": -1.28, "to": -1.22}}, "mean_basin_volumes_Å3": {"Na": 7.5, "Ca": 11.7, "Ir": 10.9, "O": 13.9}}, "structure": {"cell": {"a": 9.233, "c": 11.125}, "sites": [["Na", "6a", 0, 0, 0.25], ["Ca", "18e", 0.3552, 0, 0.25], ["Ir", "6b", 0, 0, 0], ["O", "36f", 0.0316, 0.1903, 0.3996]], "relaxed_in": "r²SCAN", "starting_structure": "a calculated one from the Materials Project"}, "ground_state": {"method": "r²SCAN", "program": "our DFT code", "energy_above_hull_meV_per_atom": 0, "magnetic_order": "antiferromagnetic"}, "notes_on_the_results": {"notes": ["The remaining notes are on the crystal's structure and ground state.", "In its magnetic order, a distortion strains the crystal by up to 1.1% and shifts atoms by up to 0.05 Å, which is averaged out in the structure that is given.", "The ground state's band edges weren't searched for again with spin–orbit coupling, so its gap with that may be too wide.", "Without a U, the gap in r²SCAN of a compound with moments on an open d shell can be several times too narrow.", "By the formula's charges, its Ir has four 5d electrons, and in an octahedron spin–orbit coupling usually leaves such an ion with no moment (J = 0). So the real crystal may well have no moments on Ir, and no order of them. In our tests K₂OsBr₆ and Ba₂YIrO₆ kept their moments even with the coupling, though both are really non-magnetic (Warzanowski et al., doi:10.1103/PhysRevB.108.125120, 2023; and Hammerath et al., arXiv:1707.06027, 2017)."]}, "run_times": {"this_property": ["Our DFT code, r²SCAN single point with Bader charges (44 atoms, 250 k-points, spin-polarised): 3.6 min on 16 vCPUs (Intel Xeon)."]}}